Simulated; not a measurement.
{"formula": "CsNbS6", "space_group": "Cc", "property": "relaxed structure and formation energy", "method": {"name": "r²SCAN+rVV10", "program": "dft"}, "notes": ["A learned potential took the relaxation's first steps, and DFT finished it. No distortion of lower symmetry was looked for, except any that an order of spins or orbitals brings, so the crystal may be unstable against one.", "The hull is built from a list of measured and predicted phases of these elements, in the same method. Most of those were relaxed by a learned potential and then loosely by DFT, which in a few left the potential's cell as it was.", "In our tests the cohesive energies of 22 transition metals missed by 0.4 eV per atom on average, and a compound carries its elements' errors in proportion.", "A label such as S1 counts that element's sites, in the structure's order.", "The formation energy is relative to bcc Cs, bcc Nb and orthorhombic S₈.", "Our list of phases has no other structure of this formula, so none was compared.", "The gap in r²SCAN+rVV10 is typically 20 to 30% too narrow, by our tests."], "caution": "Some of these results are doubtful; see the notes after them.", "values": {"formation_energy_eV_per_atom": -0.853, "energy_above_hull_meV_per_atom": 4, "cohesive_energy_eV_per_atom": 4.1, "band_gap_eV": 1.97, "gap_is_direct": false, "least_direct_gap_eV": 2.05, "density_g_per_cm3": 3.25, "volume_Å3_per_atom": 26.68, "magnetic_order": "none", "dimensions_of_bonding": 3, "is_polar": true, "nearest_neighbours_Å": {"S–S": 2.05, "Nb–S": 2.51, "Cs–S": 3.49}, "neighbours": {"Cs": "11 S at 3.49 to 4.36 Å [4 more S at 4.76 to 4.85 Å]", "Nb": "9 S at 2.51 to 2.68 Å", "S1, S2 and S3": "1 S at 2.05 to 2.07 Å, 1 Nb at 2.51 to 2.54 Å (S–S–Nb 65 to 71°) and 2 Cs at 3.49 to 4.03 Å", "S4": "1 S at 2.07 Å, 2 Nb at 2.62 and 2.68 Å and 2 Cs at 3.53 and 3.92 Å", "S5": "1 S at 2.05 Å, 2 Nb at 2.55 and 2.56 Å and 1 Cs at 3.49 Å", "S6": "1 S at 2.06 Å, 2 Nb at 2.52 and 2.68 Å and 2 Cs at 3.59 and 4.36 Å"}, "shortest_distances_of_other_pairs_Å": {"Nb–Nb": 3.62}, "lowest_mixture_of_other_formulas": [{"formula": "Cs3Nb2S11", "space_group": "P2_1/c", "share_of_atoms": 0.667, "formation_energy_eV_per_atom": -1.042, "structure_is_from": "the Materials Project"}, {"formula": "NbS3", "space_group": "P2_1/m", "share_of_atoms": 0.167, "formation_energy_eV_per_atom": -0.973, "structure_is_from": "the Materials Project"}, {"formula": "S", "share_of_atoms": 0.167}], "energy_above_that_mixture_meV_per_atom": 4}, "structure": {"cell": {"a": 8.473, "b": 14.114, "c": 7.187, "beta": 83.52}, "sites": [["Cs", "4a", 0, 0.1615, 0], ["Nb", "4a", 0.0163, 0.4832, 0.6787], ["S", "4a", 0.0874, 0.3158, 0.5713], ["S", "4a", 0.199, 0.3782, 0.1105], ["S", "4a", 0.2301, 0.0368, 0.3145], ["S", "4a", 0.2427, 0.4768, 0.8982], ["S", "4a", 0.3875, 0.1012, 0.4705], ["S", "4a", 0.4208, 0.1192, 0.9273]], "relaxed_in": "r²SCAN+rVV10", "before_relaxation": {"source": "a guess, made by putting other elements into another crystal's structure, and relaxing or resizing it with learned potentials", "space_group": "Cc", "cell": {"a": 8.547, "b": 14.811, "c": 7.18, "beta": 91.14}, "sites": [["Cs", "4a", 0, 0.1689, 0], ["Nb", "4a", 0.009, 0.4871, 0.7189], ["S", "4a", 0.0939, 0.328, 0.6307], ["S", "4a", 0.1826, 0.3796, 0.1683], ["S", "4a", 0.2245, 0.0257, 0.3122], ["S", "4a", 0.2286, 0.4775, 0.9734], ["S", "4a", 0.3766, 0.0955, 0.4835], ["S", "4a", 0.4202, 0.1169, 0.9633]]}}, "notes_on_the_results": {"notes": ["The crystal's relaxation moved far from the starting structure.", "Through its 9 S, Nb shares faces with 2 Nb. That count leaves out Cs.", "No moments survive from a start with parallel spins.", "The band gap is indirect, from a point near k = (0.2, 0.98, −0.35) to a point near k = (0.07, 0, −0.19). The least direct gap lies at a point near k = (0.07, 0, −0.19). Here k is in the reciprocal axes of the conventional cell."], "on_the_method": {"known_error": "On compounds with a large volume per atom in our tests, it missed measured formation enthalpies by 0.06 eV per atom and volumes by 1.7% on average. Its competing phases and elements may have used any of our builds. Put on one zero, their energies agreed within 0.13 meV per atom in nine of ten, but about one magnetic run in fifty ended in another state."}}, "run_times": {"relaxation_and_ground_state": ["The learned potential PET-MAD, first guess at the structure, which DFT may not use (16 atoms): 13 s on 4 vCPUs (AMD EPYC).", "r²SCAN+rVV10 single point, 2 runs (16 atoms): 6 s (24 k-points, spin-polarised) and 8 s (96 k-points) on 16 vCPUs (AMD EPYC).", "r²SCAN+rVV10 relaxation, 2 runs (16 atoms, 24 k-points): 9 s (2 steps) and 14 s (9 steps) on 16 vCPUs.", "r²SCAN+rVV10 single point with band energies, 3 runs (16 atoms, 24 k-points): from 9 s (bands at 50 k-points) to 22 s (bands at 45 k-points) on 16 vCPUs, summing to 43 s.", "Together these used 22 vCPU-minutes."]}}